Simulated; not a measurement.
{"material": "amorphous SiO₂/largely crystalline HfO₂ with an oxide layer of 50% B and 50% Zr", "family": "dipole layers between amorphous silica and largely crystalline hafnia", "design": {"dopant": "B", "codopant": "Zr", "share": 50}, "added_cations_1e14_per_cm2": {"B": 3.63, "Zr": 3.63}, "method": "Learned potentials made this structure. NEP89 quenched the two films, and PET-MAD relaxed them, and then, with every mass set to 25 u, melted the middle of the stack at 5000 K, held it at 3200 K for 4.5 ps, cooled it to 1400 K in 9 ps and then to 100 K, and relaxed it. r²SCAN at 500 eV (PAW, Γ point, dipole correction) then relaxed it for up to 12 steps, towards 0.12 eV/Å. Atoms tagged 0 stayed where the potentials put them, and those tagged 2 moved as one body. The undoped stacks' and crystalline oxides' values were calculated beforehand in the DFT code, with the same PAW files. A threshold shift is the vacuum step of a blank, which is the same stack with a layer of HfO₂, less this stack's.", "check_against_measurements": "This method missed its check: for six elements, differences between mean shifts were 0.32 V off, where 0.25 was allowed and predicting no change gives 0.44. That supports a large change's direction, and not its size. The other quantities are unchecked. No measured shift was compared for B. No measured shift was compared for Zr.", "limits": "There is no silicon channel, gate metal or fixed charge, and the layer was put at the interface by hand. The potentials have no explicit long-range electrostatics. PET-MAD's energies favour large dipoles more than r²SCAN's do, so it probably exaggerates differences between layers. The slab's free faces can set its gap. The melt's height is fixed by an assumed volume for each oxide, which the added thickness mostly repeats.", "note": "This is one small glass. Its step scatters from glass to glass by 0.6 to 1.2 V, depending on the layer, so only the mean of many is a prediction. A state's shares are as the DFT code divides it among the atoms, and another division would give other shares.", "zero_of_the_shifts": "The blank only adds HfO₂ to HfO₂, which should shift nothing, yet its vacuum step lies 0.26 ± 0.05 V from that of the stack with no layer, for an unknown cause. So the zero of these shifts is unsure by about that much, and those from the blank were mostly more negative than the measured ones. This layer's mean shift is negative from the blank and positive from the stack with no layer, so the calculation doesn't show which way it moves a threshold.", "threshold_shift_of_all_cells_V": {"mean": -0.126, "standard_error": 0.064, "cells": 127, "mean_from_the_stack_with_no_layer": 0.138}, "r2SCAN": {"vacuum_step_hafnia_less_silica_eV": -1.724, "slab_gap_eV": 3.454, "highest_filled_state_shares": {"O": 0.95, "Si": 0.03, "Hf": 0.01, "Zr": 0.0, "B": 0.02}, "lowest_empty_state_shares": {"O": 0.36, "Si": 0.0, "Hf": 0.28, "Zr": 0.35, "B": 0.0}, "threshold_shift_V": 0.106, "largest_force_left_eV_per_angstrom": 0.071, "dopants": {"B": {"effective_coordination_number": 2.96, "oxygen_bond_angstrom": 1.37, "share_of_its_oxygens_on_Si": 0.42, "share_of_its_oxygens_on_Hf": 0.5}, "Zr": {"effective_coordination_number": 4.89, "oxygen_bond_angstrom": 2.073, "share_of_its_oxygens_on_Si": 0.26, "share_of_its_oxygens_on_Hf": 0.74}}, "Si_O_Si_bridges": 41, "oxygens_on_one_Si": 14, "O_O_bonds": 0}, "structure_from_the_learned_potentials": {"cell_angstrom": [10.5, 10.5, 29.0], "elements": "O O O O O O Si Si O Si Si O Si Si O O O Si O O O O O Si O Si O O O O O O Si O O Si Si Si O Si O O O O Si O O O Si O O Si Si Si O Si O O O Si O Si O O O Si O O O Si O O O Hf O Hf O O Hf O O O O O Hf Hf O O O O O O Hf O Hf O O O O Hf O O O O O O Hf Hf Hf Hf O O Hf O O O Hf Hf O O O Hf O O O Hf Hf Hf O Hf O O O Hf Hf O O Hf O O O O O Hf O Zr Zr O B O O O O O O O Zr O O B B O O Zr B O", "tags": "0100101101011100000011111000011001011101100101010000111000100011111111112112211222121222121121121111222111121211222221222121222221211211121121111111111111111111111111", "positions_angstrom": [[6.141, 8.973, 7.389], [1.715, 6.364, 12.143], [9.391, 1.949, 9.149], [10.166, 5.298, 6.343], [1.087, 7.688, 9.887], [6.963, 2.756, 8.502], [8.334, 3.207, 9.259], [9.398, 1.74, 10.79], [1.742, 6.793, 5.571], [3.605, 9.883, 10.59], [8.683, 5.002, 6.949], [8.779, 0.288, 11.177], [6.387, 1.843, 14.812], [1.896, 1.54, 11.427], [5.403, 3.307, 6.544], [3.148, 7.397, 7.748], [1.824, 9.548, 8.072], [3.17, 6.574, 6.343], [3.683, 3.306, 8.522], [4.172, 9.455, 9.138], [5.366, 7.68, 12.649], [5.708, 2.868, 15.884], [9.256, 4.053, 13.72], [3.159, 4.012, 9.961], [4.879, 7.137, 10.378], [0.199, 6.823, 6.094], [8.494, 9.266, 6.665], [4.538, 7.1, 5.615], [6.724, 8.22, 5.094], [1.144, 5.937, 14.704], [3.909, 5.7, 13.654], [7.877, 6.436, 6.728], [0.592, 8.653, 8.659], [1.891, 5.087, 9.901], [10.077, 9.801, 9.143], [8.648, 9.723, 9.939], [2.324, 5.56, 13.438], [4.288, 0.72, 12.978], [7.638, 0.006, 8.903], [8.311, 6.68, 11.138], [4.642, 0.352, 11.448], [3.407, 5.007, 6.595], [8.854, 4.558, 8.523], [9.843, 6.069, 10.869], [5.357, 8.448, 6.032], [7.844, 2.299, 14.314], [4.016, 9.436, 6.374], [1.918, 3.244, 16.371], [8.147, 7.855, 5.883], [7.968, 3.675, 6.264], [6.979, 1.038, 6.556], [7.304, 10.127, 7.377], [2.665, 4.387, 17.2], [5.535, 5.729, 9.982], [5.338, 1.766, 13.562], [4.506, 4.257, 7.51], [0.11, 7.644, 7.495], [5.345, 5.358, 8.424], [7.842, 6.681, 12.66], [3.329, 9.028, 7.823], [9.567, 7.525, 5.115], [6.842, 2.643, 6.892], [8.382, 3.057, 10.926], [4.036, 10.134, 14.16], [2.192, 0.201, 10.564], [5.552, 3.268, 17.43], [4.514, 4.627, 10.675], [0.322, 1.84, 11.578], [7.122, 5.761, 10.359], [0.985, 6.271, 10.695], [8.301, 8.211, 10.422], [10.345, 10.118, 16.117], [10.298, 3.595, 23.904], [0.182, 1.61, 16.932], [0.227, 2.551, 18.935], [10.296, 10.285, 22.379], [5.046, 9.167, 22.092], [3.29, 7.723, 19.393], [4.936, 6.543, 19.762], [5.045, 6.445, 21.892], [5.047, 3.915, 22.082], [6.794, 3.596, 23.902], [1.492, 5.018, 18.22], [8.546, 9.17, 22.086], [4.86, 0.915, 19.688], [6.796, 5.034, 22.372], [10.298, 6.401, 23.844], [10.294, 1.152, 23.856], [8.233, 3.323, 19.384], [1.545, 9.165, 22.087], [0.222, 7.872, 19.9], [1.134, 8.797, 14.192], [1.545, 7.693, 23.476], [3.34, 5.337, 20.298], [1.618, 6.45, 19.77], [8.547, 3.92, 22.09], [4.566, 10.091, 18.061], [6.564, 0.376, 15.541], [6.505, 4.868, 20.177], [4.904, 9.652, 16.07], [5.054, 1.194, 21.895], [8.546, 6.448, 21.89], [3.293, 8.841, 23.906], [6.786, 0.22, 20.261], [1.407, 0.477, 18.184], [3.161, 5.721, 16.404], [6.051, 6.003, 13.547], [1.546, 2.446, 23.481], [8.78, 7.572, 19.872], [5.045, 7.694, 23.479], [8.802, 6.153, 18.38], [0.642, 1.682, 14.884], [10.298, 5.032, 22.373], [3.296, 6.398, 23.848], [1.55, 6.442, 21.89], [10.294, 8.842, 23.903], [3.296, 10.279, 22.378], [1.836, 0.016, 14.638], [6.795, 6.402, 23.847], [6.796, 8.843, 23.905], [8.547, 1.2, 21.895], [1.653, 1.491, 19.907], [1.548, 3.913, 22.086], [10.272, 0.271, 20.337], [3.297, 3.593, 23.903], [3.297, 5.031, 22.373], [8.545, 7.698, 23.474], [5.048, 2.448, 23.477], [3.298, 1.151, 23.847], [8.567, 0.946, 19.64], [1.542, 1.193, 21.898], [8.997, 7.773, 16.219], [2.62, 1.168, 12.913], [6.796, 10.285, 22.38], [9.896, 4.336, 18.517], [3.411, 2.299, 19.788], [6.736, 7.428, 19.462], [8.546, 2.447, 23.481], [3.07, 10.312, 20.18], [6.582, 6.131, 15.422], [6.8, 1.153, 23.855], [3.477, 8.595, 11.538], [4.108, 7.84, 16.057], [2.613, 9.35, 18.237], [8.583, 9.341, 18.75], [0.447, 3.772, 14.68], [7.133, 6.751, 17.15], [8.8, 1.143, 17.592], [4.59, 7.766, 11.58], [4.082, 3.826, 17.76], [1.448, 7.92, 17.368], [6.714, 4.386, 17.868], [5.041, 6.429, 17.696], [5.89, 2.045, 18.414], [2.699, 2.768, 10.852], [1.871, 3.994, 13.33], [8.418, 9.736, 16.767], [2.835, 10.181, 16.294], [10.45, 5.205, 20.278], [4.102, 6.646, 16.682], [7.143, 4.158, 19.223], [9.893, 3.605, 16.617], [6.607, 8.665, 16.757], [0.462, 7.693, 15.686], [7.98, 3.574, 13.721], [6.852, 4.194, 13.322]]}, "structure_after_r2SCAN": {"cell_angstrom": [10.5, 10.5, 29.0], "elements": "O O O O O O Si Si O Si Si O Si Si O O O Si O O O O O Si O Si O O O O O O Si O O Si Si Si O Si O O O O Si O O O Si O O Si Si Si O Si O O O Si O Si O O O Si O O O Si O O O Hf O Hf O O Hf O O O O O Hf Hf O O O O O O Hf O Hf O O O O Hf O O O O O O Hf Hf Hf Hf O O Hf O O O Hf Hf O O O Hf O O O Hf Hf Hf O Hf O O O Hf Hf O O Hf O O O O O Hf O Zr Zr O B O O O O O O O Zr O O B B O O Zr B O", "tags": "0100101101011100000011111000011001011101100101010000111000100011111111112112211222121222121121121111222111121211222221222121222221211211121121111111111111111111111111", "positions_angstrom": [[6.141, 8.973, 7.389], [1.697, 6.409, 12.112], [9.391, 1.949, 9.149], [10.166, 5.298, 6.343], [1.084, 7.7, 9.883], [6.963, 2.756, 8.502], [8.332, 3.207, 9.256], [9.369, 1.736, 10.786], [1.742, 6.793, 5.571], [3.593, 9.911, 10.576], [8.683, 5.002, 6.949], [8.768, 0.277, 11.175], [6.326, 1.944, 14.784], [1.865, 1.562, 11.388], [5.403, 3.307, 6.544], [3.148, 7.397, 7.748], [1.824, 9.548, 8.072], [3.17, 6.574, 6.343], [3.683, 3.306, 8.522], [4.172, 9.455, 9.138], [5.398, 7.786, 12.636], [5.642, 2.986, 15.833], [9.251, 4.071, 13.64], [3.14, 4.03, 9.941], [4.87, 7.139, 10.397], [0.199, 6.823, 6.094], [8.494, 9.266, 6.665], [4.538, 7.1, 5.615], [6.724, 8.22, 5.094], [1.126, 6.023, 14.662], [3.899, 5.807, 13.618], [7.877, 6.436, 6.728], [0.592, 8.653, 8.659], [1.873, 5.102, 9.877], [10.077, 9.801, 9.143], [8.647, 9.718, 9.93], [2.315, 5.641, 13.417], [4.258, 0.788, 12.941], [7.638, 0.006, 8.903], [8.306, 6.688, 11.114], [4.62, 0.403, 11.419], [3.407, 5.007, 6.595], [8.854, 4.558, 8.523], [9.831, 6.067, 10.844], [5.357, 8.448, 6.032], [7.795, 2.375, 14.299], [4.016, 9.436, 6.374], [1.891, 3.321, 16.326], [8.147, 7.855, 5.883], [7.968, 3.675, 6.264], [6.979, 1.038, 6.556], [7.304, 10.127, 7.377], [2.614, 4.477, 17.153], [5.519, 5.731, 9.985], [5.286, 1.855, 13.527], [4.506, 4.257, 7.51], [0.11, 7.644, 7.495], [5.345, 5.358, 8.424], [7.854, 6.732, 12.642], [3.329, 9.028, 7.823], [9.567, 7.525, 5.115], [6.842, 2.643, 6.892], [8.354, 3.05, 10.92], [4.005, 10.204, 14.118], [2.174, 0.219, 10.539], [5.492, 3.362, 17.386], [4.489, 4.635, 10.67], [0.294, 1.843, 11.568], [7.104, 5.76, 10.368], [0.97, 6.281, 10.673], [8.293, 8.205, 10.386], [10.302, 10.192, 16.061], [10.218, 3.675, 23.848], [0.131, 1.671, 16.883], [0.173, 2.632, 18.872], [10.216, 10.365, 22.322], [4.966, 9.247, 22.035], [3.221, 7.795, 19.338], [4.856, 6.615, 19.698], [4.965, 6.525, 21.836], [4.967, 3.995, 22.026], [6.714, 3.676, 23.845], [1.429, 5.103, 18.152], [8.466, 9.25, 22.03], [4.793, 0.988, 19.626], [6.716, 5.114, 22.316], [10.218, 6.481, 23.788], [10.214, 1.232, 23.799], [8.169, 3.386, 19.33], [1.465, 9.245, 22.031], [0.143, 7.95, 19.884], [1.096, 8.866, 14.147], [1.465, 7.773, 23.42], [3.256, 5.417, 20.248], [1.544, 6.529, 19.713], [8.467, 4.0, 22.034], [4.513, 10.167, 18.009], [6.494, 0.488, 15.529], [6.44, 4.931, 20.129], [4.863, 9.736, 16.025], [4.974, 1.274, 21.838], [8.466, 6.528, 21.833], [3.213, 8.921, 23.85], [6.713, 0.302, 20.213], [1.35, 0.548, 18.13], [3.113, 5.802, 16.347], [6.048, 6.072, 13.497], [1.466, 2.526, 23.424], [8.711, 7.654, 19.826], [4.965, 7.774, 23.422], [8.744, 6.23, 18.336], [0.622, 1.755, 14.848], [10.218, 5.112, 22.316], [3.216, 6.479, 23.792], [1.47, 6.522, 21.834], [10.214, 8.922, 23.847], [3.216, 10.359, 22.322], [1.8, 0.081, 14.584], [6.715, 6.482, 23.791], [6.716, 8.923, 23.848], [8.467, 1.28, 21.839], [1.583, 1.563, 19.85], [1.468, 3.993, 22.03], [10.197, 0.361, 20.28], [3.217, 3.673, 23.847], [3.217, 5.111, 22.317], [8.465, 7.778, 23.418], [4.968, 2.528, 23.421], [3.218, 1.231, 23.791], [8.492, 1.021, 19.579], [1.462, 1.273, 21.841], [8.952, 7.85, 16.19], [2.595, 1.228, 12.871], [6.716, 10.366, 22.323], [9.833, 4.409, 18.453], [3.344, 2.363, 19.736], [6.664, 7.488, 19.416], [8.466, 2.527, 23.425], [2.995, 10.382, 20.12], [6.551, 6.198, 15.372], [6.72, 1.233, 23.799], [3.474, 8.629, 11.528], [4.034, 7.937, 16.022], [2.556, 9.428, 18.176], [8.51, 9.412, 18.699], [0.434, 3.838, 14.636], [7.085, 6.832, 17.098], [8.751, 1.209, 17.539], [4.602, 7.818, 11.575], [4.03, 3.93, 17.735], [1.376, 7.992, 17.34], [6.663, 4.469, 17.824], [4.99, 6.517, 17.635], [5.818, 2.126, 18.358], [2.655, 2.792, 10.818], [1.887, 4.066, 13.321], [8.366, 9.818, 16.706], [2.784, 10.266, 16.242], [10.394, 5.265, 20.218], [4.048, 6.735, 16.629], [7.083, 4.227, 19.177], [9.861, 3.688, 16.554], [6.564, 8.742, 16.688], [0.416, 7.773, 15.64], [7.961, 3.632, 13.675], [6.838, 4.262, 13.275]]}, "run_times": ["melt and quench of 2 cells with the learned potential PET-MAD, 64 runs (166 atoms): 2,030 to 6,661 s each on 4 vCPUs (AMD EPYC, Intel Xeon).", "r²SCAN relaxation, 127 runs (166 atoms): 93 to 760 s each on 16 vCPUs (AMD EPYC, Intel Xeon).", "HSE06 single point, 4 runs (166 atoms): 392 to 608 s each on 16 vCPUs (AMD EPYC)."]}